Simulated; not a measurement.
{"formula": "MgHgSeS", "space_group": "R3m", "property": "surface energy and band edges", "of": {"face": "(1 1 -2 3)", "terminations": ["Mg, with S at 0.18 Å beneath it as cut", "Se, with Hg at 0.31 Å beneath it as cut"]}, "method": {"name": "r²SCAN+rVV10 on a slab", "program": "dft"}, "notes": ["The cut breaks 3.9 Hg–Se (2.63 Å), 3.9 Mg–S (2.49 Å) and 1.9 Mg–Se (2.57 Å) bonds per nm², for the two new faces together.", "The slab's two sides differ, so its energy and stress are their means, and any pair of numbers is in the order of the terminations.", "The slab is bare and stoichiometric. A learned potential (PET-OMat) chose its cut.", "The values leave out spin–orbit coupling.", "The remaining notes are on the crystal's structure and ground state.", "Without spin–orbit coupling, a narrow gap in r²SCAN+rVV10 of a compound of Sb, Te, Hg or Tl can be too wide as well as too narrow."], "caution": "Some of these results are doubtful; see the notes after them.", "values": {"mean_surface_energy_J_per_m2": null, "ionisation_energy_eV": null, "electron_affinity_eV": null}, "structure": {"cell": {"a": 4.172, "c": 20.421}, "sites": [["Mg", "3a", 0, 0, 0], ["Hg", "3a", 0, 0, 0.4888], ["Se", "3a", 0, 0, 0.8739], ["S", "3a", 0, 0, 0.3639]], "relaxed_in": "r²SCAN+rVV10", "starting_structure": "a calculated one from the Alexandria database", "slab": {"atoms": 40, "thickness_A": 19.9, "surface_cell": {"a": 7.22, "b": 7.23, "gamma": 80.4}}}, "ground_state": {"method": "r²SCAN+rVV10", "program": "dft", "energy_above_hull_meV_per_atom": 99, "magnetic_order": "none"}, "notes_on_the_results": {"notes": ["As cut, the slab has an electric field inside, from a polar cut or from charge that passes between its sides, and it wasn't relaxed. Another termination of this face needn't have one. Such a field tilts a slab's levels, and makes its energy depend on its thickness. So its figures are unreliable, and none is given as a value."], "on_the_method": {"known_error": "None applies, since it gives no value."}}, "run_times": {"this_property": ["The learned potential PET-OMat, first guess at the structure, which DFT may not use (4 atoms): 10 s on 4 vCPUs (AMD EPYC).", "The learned potential PET-OMat, screening and relaxations of candidate slabs, 5 runs (at most 128 atoms): from 28 s (1 face) to 3.0 min (12 faces) on 16 vCPUs, summing to 5.5 min.", "r²SCAN+rVV10 relaxation in a fixed cell (28 atoms, 16 k-points, cell with vacuum, 6 steps): 1.9 min on 4 vCPUs (Intel Xeon 6975P-C).", "r²SCAN+rVV10 relaxation in a fixed cell, 3 runs (cell with vacuum): from 33 s (20 atoms, 18 k-points, 9 steps) to 71 s (40 atoms, 16 k-points, 8 steps) on 16 vCPUs (AMD EPYC), summing to 2.5 min.", "r²SCAN+rVV10 single point, 9 runs: from 10 s (4 atoms, 272 k-points) to 95 s (4 atoms, 2,002 k-points) on 4 vCPUs, summing to 6.5 min.", "r²SCAN+rVV10 single point, 20 runs: from 14 s (28 atoms, 9 k-points, cell with vacuum) to 3.7 min (56 atoms, 49 k-points, cell with vacuum) on 16 vCPUs, summing to 22 min.", "r²SCAN+rVV10 single point with band energies, 2 runs (cell with vacuum): 51 s (28 atoms, 28 k-points, bands at 26 k-points) and 64 s (40 atoms, 16 k-points, bands at 20 k-points) on 16 vCPUs (AMD EPYC).", "r²SCAN+rVV10 single point with band energies (4 atoms, 196 k-points, bands at 1 k-point): 8 s on 4 vCPUs (AMD EPYC).", "HSE06 single point with band energies (4 atoms, 196 k-points, bands at 1 k-point): 23 s on 16 vCPUs (AMD EPYC).", "HSE06 single point (28 atoms, 9 k-points, cell with vacuum): 71 s on 16 vCPUs (AMD EPYC).", "Together these used 9.4 vCPU-hours.", "These runs were for 9 cuts of its faces together."]}}